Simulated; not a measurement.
{"formula": "Cs2ZnGe3Se8", "space_group": "P2_12_12_1", "property": "a calculation that gave no result", "of": "a U for most anions' p and metals' d shells, and the gap", "method": {"name": "ACBN0, starting from the crystal as relaxed in r²SCAN+rVV10", "program": "The DFT code for the ground state", "in_general": "ACBN0 gives most anions' p shells and most metals' filled or filling d shells a U, from their Hartree–Fock energy, self-consistently in PBEsol without spin–orbit coupling. Its orbitals aren't orthogonalised, which can change gaps by 1 eV. A magnet starts from its ground state's order, and its orbitals' states aren't searched. On 67 crystals, four magnetic, our tests missed measured gaps by 0.5 eV on average, and by up to 2.4. Our own scripts read the gaps from them."}, "notes": ["Its times may leave out other runs that it had begun."], "structure": {"cell": {"a": 7.578, "b": 12.493, "c": 17.674}, "sites": [["Cs", "4a", 0.2462, 0.1837, 0.3488], ["Cs", "4a", 0.2475, 0.1213, 0.9472], ["Zn", "4a", 0.0094, 0.9985, 0.6522], ["Ge", "4a", 0.009, 0.5196, 0.3474], ["Ge", "4a", 0.2368, 0.5519, 0.6782], ["Ge", "4a", 0.2373, 0.5622, 0.017], ["Se", "4a", 0.0037, 0.8947, 0.0478], ["Se", "4a", 0.0062, 0.902, 0.2612], ["Se", "4a", 0.0157, 0.115, 0.7647], ["Se", "4a", 0.0201, 0.1176, 0.5406], ["Se", "4a", 0.2374, 0.3662, 0.6422], ["Se", "4a", 0.2406, 0.1282, 0.1505], ["Se", "4a", 0.2402, 0.374, 0.8444], ["Se", "4a", 0.2401, 0.3766, 0.0521]], "relaxed_in": "r²SCAN+rVV10", "starting_structure": "a measured one from the Crystallography Open Database"}, "notes_on_the_results": {"notes": ["For this cell Octopus would need more memory than a run is given here."]}}